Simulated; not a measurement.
{"formula": "IrS2", "space_group": "P-1", "property": "optical response and colour of a metal", "method": {"name": "r²SCAN+rVV10", "program": "dft", "known_error": "In our tests on 21 metals, its reflectance near 633 nm missed the measured one by 4 percentage points in the median, but by 19 to 28 in copper, TiN and AuAl₂, and in an earlier test by 38 in VN."}, "notes": ["The spectrum is that of independent particles, without local fields or spin–orbit coupling. The free electrons' damping isn't calculated, but taken as 0.1 eV. The transitions between bands are smeared by 0.1 eV, and their lifetimes, which would smooth peaks and dips, are left out.", "A reflectance is a flat surface's at normal incidence, and the colour is that of its mirror reflection in daylight. They and ε are means over polarisations. The film is free-standing and has that mean ε, and the sunlight is AM1.5G. The sphere is far smaller than the wavelength, and a value for a range is a mean over photon energy.", "Local fields would change ε most for light polarised perpendicular to its layers.", "The remaining notes are on the crystal's structure and ground state.", "The ground state's two gaps alone don't show whether spin–orbit coupling has inverted the bands."], "caution": "The crystal's structure or ground state is in some doubt; see the notes after the results.", "values": {"unscreened_plasma_energy_of_free_electrons_eV": null, "polarisation_of_plasmon_and_onset": "none, as they are those of the mean ε", "lowest_plasmon_eV": null, "interband_onset_eV": 0.39, "reflectance_percent": {"450 nm": 44, "550 nm": 43, "633 nm": 44, "650 nm": 43}, "permittivity_at_633_nm": {"ε1": 19, "ε2": 12}, "interband_ε2": {"0.5 eV": 2.4, "0.75 eV": 4.6, "1 eV": 5.7, "1.25 eV": 4.9, "1.5 eV": 6.2, "2 eV": 13, "3 eV": 14, "5 eV": 8.6}, "colour_CIELAB": {"L*": 72, "a*": 0, "b*": 0, "C*": 0}, "sunlight_absorbed_by_an_opaque_piece_percent": 59, "daylight_through_a_10_nm_film_percent": 27, "width_of_hyperbolic_range_eV": 0.0, "absorption_of_a_small_sphere_in_water_um2_per_um3": {"400 to 700 nm": 8.3, "700 to 1350 nm": 1.8}, "mean_interband_ε2_from_800_to_2500_nm": 4.9}, "structure": {"cell": {"a": 3.57, "b": 5.738, "c": 6.081, "alpha": 116.24, "beta": 102.2, "gamma": 96.04}, "sites": [["Ir", "2i", 0.1916, 0.2172, 0.4877], ["S", "2i", 0.1694, 0.4821, 0.2775], ["S", "2i", 0.4321, 0.0477, 0.7631]], "relaxed_in": "r²SCAN+rVV10", "starting_structure": "a calculated one from the Open Quantum Materials Database"}, "ground_state": {"method": "r²SCAN+rVV10", "program": "dft", "energy_above_hull_meV_per_atom": 111, "magnetic_order": "none"}, "notes_on_the_results": {"notes": ["In this method it is a semimetal, whose few free carriers depend on how the Fermi level is smeared. Their plasma energy comes out about 0.2 eV (0.2 at 24° from a, 0.2 at 26° from b and 0.1 at 38° from c), which is too rough to count as a value, and the plasmon gets none either.", "Up to 8 eV, the mean ε₂ of the transitions between bands has a local peak of 16 at 2.6 eV. It first reaches 1 at 0.39 eV.", "At 633 nm, by axis, ε is 12 + 7.4i nearly perpendicular to the ab plane, 22 + 14i at 10° from b and 23 + 16i at 15° from a. Depending on the polarisation, the reflectance runs from 35 to 49%, a contrast of 14 points.", "The absorption of a small sphere of it in water has no strong, clear peak between 0.5 and 5 eV, but rises to 44 μm² per μm³ by 5 eV. The sphere's plasmon needs ε₁ near −3.5 and a small ε₂.", "From 3.85 eV to 6.81 eV, ε₁ is negative for one polarisation and positive for another, and that is the widest of several such stretches. But to count as hyperbolic it has to be larger in size than ε₂ in both, and no such range is 0.05 eV wide. Within that stretch it comes nearest at 5.36 eV, where ε is −2.8 + 6.5i at 40° from a and 5.2 + 5.3i perpendicular to the ab plane.", "The remaining notes are on the crystal's structure and ground state.", "The crystal lies 111 meV per atom above another structure of this formula, a measured one (COD 1538595) in space group Pnma.", "The ground state's bands, in r²SCAN+rVV10, touch or overlap only slightly, and that functional can close a real gap."]}, "run_times": {"this_property": ["r²SCAN+rVV10 single point with independent-particle optics (6 atoms, 588 k-points, 71 bands, k·p interpolation between the k-points): 22 s on 16 vCPUs (Intel Xeon)."]}}